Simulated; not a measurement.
{"formula": "Th2Zn2In", "space_group": "Cmmm", "property": "Bader charges", "method": {"name": "r²SCAN, with Bader's analysis of the density", "program": "our DFT code", "known_error": "In our tests on over 100 crystals, our DFT code's and VASP's mean charges of an element differed by 0.01 e in the median, and by about 0.3 e at most, in perchlorates, where our DFT code's match a calculation with all the electrons."}, "notes": ["A Bader charge is not an oxidation state: in a salt it's usually smaller, and in an alloy it also counts how the atoms share the space.", "Our own script averages the atoms' charges, and gives any maximum of the density on a bond between two like atoms of a non-metal or metalloid to those atoms.", "Electrons between the atoms, as in an electride, count as an atom's unless the density has a maximum there.", "The values leave out spin–orbit coupling."], "values": {"mean_charges_e": {"Th": 1.25, "Zn": -0.8, "In": -0.9}, "mean_basin_volumes_Å3": {"Th": 26.4, "Zn": 19.7, "In": 29.2}}, "structure": {"cell": {"a": 4.545, "b": 14.434, "c": 3.701}, "sites": [["Th", "4i", 0, 0.1263, 0], ["Zn", "4j", 0, 0.2981, 0.5], ["In", "2c", 0.5, 0, 0.5]], "relaxed_in": "r²SCAN", "starting_structure": "a calculated one from the Alexandria database"}, "ground_state": {"method": "r²SCAN", "program": "our DFT code", "energy_above_hull_meV_per_atom": 0, "magnetic_order": "none"}, "run_times": {"this_property": ["Our DFT code, r²SCAN single point with Bader charges (5 atoms, 756 k-points): 13 s on 4 vCPUs (AMD EPYC)."]}}